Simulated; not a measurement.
{"formula": "PbC4NH5S2", "space_group": "P-1", "property": "spin–orbit splittings at the band edges", "method": {"name": "r²SCAN with spin–orbit coupling", "program": "dft", "known_error": "In our tests on 11 semiconductors with no atom heavier than tellurium, r²SCAN's split-off energies were typically 5% under the measured ones (in Carrier and Wei, arXiv:cond-mat/0403409), while its gaps are usually too narrow, and its spin splittings have had only one test against measurement (Sakano et al., arXiv:1205.3005)."}, "notes": ["The bands, and so the gap, were made self-consistent with spin–orbit coupling, with no atom moved.", "The crystal has an inversion, which with time reversal keeps every level twofold, so no band's spins are split.", "Coordinates of k are in the reciprocal axes of the conventional cell.", "The remaining notes are on the crystal's structure and ground state.", "The gap in r²SCAN is typically 20 to 30% too narrow, by our tests.", "With spin–orbit coupling a gap in r²SCAN is usually too narrow, so it needn't be nearer the real one than the gap without."], "caution": "The crystal's structure or ground state is in some doubt; see the notes after the results.", "values": {"r²SCAN_gap_without_the_coupling_eV": 2.4, "r²SCAN_gap_with_the_coupling_eV": 2.16, "valence_top_at": "near k = (0.33, 0.19, −0.31)", "conduction_bottom_at": "Γ", "valence_spin_splitting_meV": 0, "valence_spin_splitting_coefficient_α_eV_Å": 0, "conduction_spin_splitting_meV": 0, "conduction_spin_splitting_coefficient_α_eV_Å": 0}, "structure": {"cell": {"a": 7.124, "b": 7.154, "c": 8.421, "alpha": 85.14, "beta": 65.92, "gamma": 61.74}, "sites": [["N", "2i", 0.1022, -0.1463, 0.2782], ["H", "2i", -0.0009, -0.0292, 0.2272], ["H", "2i", 0.0979, 0.7627, 0.5215], ["H", "2i", 0.1808, 0.0696, 0.4775], ["H", "2i", 0.2617, 0.8484, 0.2251], ["H", "2i", 0.4815, 0.1805, 0.4403], ["Pb", "2i", 0.1791, 0.4907, 0.1357], ["C", "2i", 0.0004, 0.0974, 0.5303], ["C", "2i", 0.4073, 0.4009, 0.6423], ["C", "2i", 0.4182, 0.5849, 0.6752], ["C", "2i", 0.4871, 0.3228, 0.4675], ["S", "2i", 0.3089, 0.2586, 0.8086], ["S", "2i", 0.313, 0.7141, 0.8857]], "relaxed_in": "r²SCAN", "starting_structure": "a measured one from the Crystallography Open Database"}, "ground_state": {"method": "r²SCAN", "program": "dft", "energy_above_hull_meV_per_atom": 148, "magnetic_order": "none"}, "notes_on_the_results": {"notes": ["Without the coupling, neither edge is a threefold level that lies clear of the other bands, so no split-off energy is given.", "The remaining notes are on the crystal's structure and ground state.", "The crystal's relaxation moved far from the starting structure.", "Its cell's c ends 7% longer than in the measured structure from which it began, which is beyond the usual error."]}, "run_times": {"this_property": ["r²SCAN+SOC single point with band energies (26 atoms, 40 k-points, with a search for the band edges over many further k-points): 18 s on 16 vCPUs (AMD EPYC)."]}}